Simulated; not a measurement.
{"formula": "Na7Co2O6", "space_group": "C2/c", "property": "relaxed structure and ground state", "method": {"name": "HSEsol", "program": "dft", "in_general": "The crystal is relaxed with density functional theory in a plane-wave PAW code, using HSEsol, a hybrid of PBEsol with a quarter of exact exchange at short range, with spin. DFT starts from a learned potential's guess (PET-MAD or PET-OMat) where that lies near the starting structure, and from the starting structure too where the guess goes far. A few collinear magnetic orders are tried wherever a moment survives, and the relaxation keeps the starting symmetry unless such an order lowers it. All this is at 0 K, for perfectly ordered crystals, without zero-point energy, spin–orbit coupling, a Hubbard U or long-range dispersion forces. Here r²SCAN relaxes each crystal first and searches its magnetic orders. HSEsol then relaxes it again on a coarser k-mesh, and its energy is corrected to the usual mesh by the change that r²SCAN shows between the two. In HSE06, where we tested it, that leaves an error of about 2 meV per atom in an insulator, and up to 20 in a metal. Where both functionals give a crystal no moments and a gap of over 0.15 eV, and r²SCAN shows that the coarser mesh displaces its structure, that is corrected in the same way.", "caveats": ["The hcp Co that was compared keeps the crystal's symmetry. In our tests in HSE06, a state of its d orbitals with lower symmetry lay up to 0.11 eV per atom below that, though still above fcc Co.", "HSEsol keeps HSE06's screening length, which HSE06's authors chose partly by its agreement with 13 solids' measured band gaps, and this crystal may have been among them."]}, "notes": ["The hcp Co that was compared keeps the crystal's symmetry. In our tests in HSE06, a state of its d orbitals with lower symmetry lay up to 0.11 eV per atom below that, though still above fcc Co."], "caution": "Some of these results are doubtful; see the notes after them.", "values": {"volume_Å3_per_atom": 13.88, "density_g_per_cm3": 2.99, "formation_energy_eV_per_atom": -1.399, "band_gap_eV": 1.76, "least_direct_gap_eV": 2.29, "magnetic_order": "ferrimagnetic", "net_spin_moment_μB_per_formula_unit": 1.0, "largest_atomic_spin_moment_μB": 2.74}, "structure": {"cell": {"a": 14.411, "b": 5.709, "c": 10.494, "beta": 105.24}, "sites": [["Na", "4e", 0, 0.0728, 0.25], ["Na", "8f", 0.0605, 0.3611, 0.652], ["Na", "8f", 0.1676, 0.4055, 0.4059], ["Na", "8f", 0.2251, 0.0296, 0.8047], ["Co", "8f", 0.1232, 0.1191, 0.0388], ["O", "8f", 0.096, 0.2295, 0.8752], ["O", "8f", 0.1208, 0.2732, 0.1874], ["O", "8f", 0.1738, 0.1704, 0.5815]], "relaxed_in": "HSEsol", "starting_structure": "a measured one from the Crystallography Open Database", "before_relaxation": {"space_group": "C2/c", "cell": {"a": 14.603, "b": 5.813, "c": 10.586, "beta": 104.97}, "sites": [["Na", "4e", 0, 0.0718, 0.25], ["Na", "8f", 0.0603, 0.3633, 0.6507], ["Na", "8f", 0.167, 0.4054, 0.4053], ["Na", "8f", 0.2239, 0.0334, 0.806], ["Co", "8f", 0.1238, 0.1159, 0.039], ["O", "8f", 0.0958, 0.2322, 0.8764], ["O", "8f", 0.1205, 0.2742, 0.1872], ["O", "8f", 0.1733, 0.1696, 0.5803]]}}, "measured": ["Measured at an unlisted temperature: a = 14.603 Å, b = 5.813 Å, c = 10.586 Å and β = 104.97° (Sofin et al., Solid State Sciences 6, 1163, 2004; COD 1534980). The relaxed volume is 4.0% smaller. In the measured cell, the relaxed fractional coordinates put every atom within 0.04 Å of its measured place."], "notes_on_the_results": {"notes": ["Relaxed Na₇Co₂O₆: space group C2/c, 30 atoms in the primitive cell, 13.88 Å³ per atom, 2.99 g/cm³", "Neighbours: Na1 has 4 O (2 at 2.32 and 2 at 2.38 Å) [NaO₄, with angles of 87, 98, 121 and 125°]. Na2 and Na3 have 4 O at 2.24 to 2.38 Å [NaO₄, with angles of 88 to 130°]. Na4 has 5 O at 2.40 to 2.62 Å [distorted NaO₅ square pyramid]. Co has 3 O (1 at 1.77, 1 at 1.80 and 1 at 1.81 Å) [CoO₃ trigonal plane]. O1, O2 and O3 have 1 Co at 1.77 to 1.81 Å and 5 Na at 2.24 to 2.62 Å. The shortest Na–Na distance is 2.90 Å, Na–Co 2.92 Å and Co–Co 3.69 Å.", "Formation energy: −1.399 eV per atom, from bcc Na (space group Im-3m), ferromagnetic fcc Co (space group Fm-3m; HSEsol puts this form 172 meV per atom lower than hcp Co) and O₂ molecules.", "Magnetism: ferrimagnetic, with a net moment of 1.00 μB per formula unit (μ₀M = 0.056 T). Spins are opposed in all of the Co–Co pairs at 3.69 Å and in all at 4.22 Å. The moments within atomic spheres, whose radii are about 0.4 of each atom's shortest bond and so grow with it, are Co 2.74 and −2.40; O1 0.30 and −0.16; O2 0.30 and −0.14; O3 0.32 and −0.11 μB. r²SCAN searched the magnetic orders from 12 collinear starts, and its best with opposed spins was then relaxed in HSEsol, as were parallel spins. In HSEsol it lies 9.3 meV per Co below them. In r²SCAN itself, the best order with opposed spins lies 11.9 meV per Co below parallel spins.", "This order shifts atoms by up to 0.08 Å, which is averaged out in the structure above. Before that averaging, half of Co has 3 O (1 at 1.80, 1 at 1.83 and 1 at 1.88 Å) and half has 3 O (2 at 1.75 and 1 at 1.77 Å).", "HSEsol began from r²SCAN's result, and ran on a coarser k-mesh. r²SCAN makes this crystal a metal, unlike HSEsol, so it can't correct the energy for that mesh, which may leave it off by a few meV per atom.", "r²SCAN had relaxed the crystal to 14.02 Å³ per atom.", "The first relaxation, in r²SCAN, ended with no gap, so HSEsol was also started from the starting structure. That start ended within 4 meV per atom of the first, which is too near to rank them on these k-meshes. The first one's result is given.", "Band gap (HSEsol): 1.76 eV, from the top of the valence bands at the zone-boundary point k = (1, 0, 0) in the majority spin to the bottom of the conduction bands at the zone-boundary point k = (1, 0, 0) in the other. The least direct gap within one spin is 2.29 eV, at the zone-boundary point k = (1, 0, −0.5). Here k is in the reciprocal axes of the conventional cell. On this structure r²SCAN has no gap."]}, "run_times": {"this_calculation": ["The learned potential PET-OMat, first guess at the structure, which DFT may not use (30 atoms): 11 s on 4 vCPUs (AMD EPYC).", "r²SCAN single point, 43 runs: from 6 s (30 atoms, 72 k-points, light settings) to 3.7 min (30 atoms, 240 k-points, spin-polarised) on 16 vCPUs, summing to 34 min.", "r²SCAN relaxation (30 atoms, 108 k-points, spin-polarised, 5 steps): 38 s on 16 vCPUs (AMD EPYC).", "r²SCAN+U single point, 2 runs (30 atoms, 24 k-points, spin-polarised): 29 to 62 s each on 16 vCPUs.", "r²SCAN+U search for the lowest filling of the orbitals, 4 runs (30 atoms, 9 k-points, spin-polarised, light settings): 28 s to 7.1 min each on 4 vCPUs (AMD EPYC), summing to 14 min.", "r²SCAN+U single point, 36 runs (spin-polarised): from 11 s (30 atoms, 30 k-points, light settings) to 2.3 min (60 atoms, 60 k-points) on 16 vCPUs, summing to 26 min.", "r²SCAN+U single point, 10 runs (30 atoms, light settings): from 12 s (30 k-points) to 29 s (15 k-points, spin-polarised) on 4 vCPUs (AMD EPYC), summing to 3.4 min.", "HSEsol single point, 11 runs (30 atoms, 30 k-points, spin-polarised): 4.9 to 59 min each on 32 vCPUs, summing to 3.2 h.", "PBEsol+U single point, with its SCF unconverged (30 atoms, 9 k-points, spin-polarised): 5.4 min on 4 vCPUs (AMD EPYC).", "PBEsol+U single point, 10 runs (30 atoms, 9 k-points, spin-polarised): 12 s to 4.6 min each on 4 vCPUs (AMD EPYC), summing to 13 min.", "PBEsol+U search for the lowest filling of the orbitals, 6 runs (30 atoms, 9 k-points, spin-polarised, light settings): 2.0 to 10 min each on 4 vCPUs, summing to 28 min.", "HSEsol relaxation, 6 runs (30 atoms, 30 k-points, spin-polarised): from 17 min (5 steps) to 2.9 h (11 steps) on 32 vCPUs, summing to 7.3 h.", "PBEsol+U single point, 4 runs (30 atoms, 9 k-points, spin-polarised): 21 to 29 s each on 4 vCPUs, summing to 1.7 min.", "HSEsol single point, with its SCF unconverged, 2 runs (30 atoms, 30 k-points, spin-polarised): 2.3 to 2.7 min each on 32 vCPUs.", "r²SCAN single point with band energies, 2 runs (30 atoms, 240 k-points, spin-polarised): 3.9 min (bands at 164 k-points) and 5.2 min (bands at 10 k-points) on 16 vCPUs (Intel Xeon).", "HSEsol single point with band energies (30 atoms, 36 k-points, bands at 2 k-points, spin-polarised): 9.0 min on 32 vCPUs (Intel Xeon).", "Together these used 369 vCPU-hours."]}}